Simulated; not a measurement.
{"step": "Ti(N(CH3)2)* → Ti* + N(CH3)2*", "face": "Al₃Ti(110)", "about": "Part of a network of reactions for the thermal atomic layer deposition of Al3Ti on itself. The slab was cut from the crystal at rev-vdW-DF2's lattice (a = 3.833, c = 8.610 Å), and is 8.1 Å thick, with its lowest 57% of atoms held and Al outermost. In rev-vdW-DF2 it had the lowest surface energy of 23 endings of 9 low-index faces that aren't polar, each in its smallest cell, at chemical potentials midway between those of the film's equilibria with its two neighbouring solids. In rev-vdW-DF2's tests of this slab with Cl, CO and an adatom, a finer k-mesh than the energies' moved an energy of adsorption by up to 0.03 eV (1.9%), a wider cell (where the site was the same) by 0.007 eV (0.5%), and more held layers by 0.07 eV (4.5%), where the percentages are of those energies' mean size.", "method": "Plane-wave PAW DFT in our DFT code. rev-vdW-DF2 made the structures and vibrations, from starts that learned potentials proposed, and r²SCAN+rVV10, optB88-vdW and RPBE are single points on those structures. optB88-vdW is close kin to rev-vdW-DF2, so their agreement shows little, and RPBE has no dispersion, so it binds large fragments too weakly. A star marks what is adsorbed. Each fragment is alone in its cell on a clean face, where a film that grows is crowded and rough. Energies are electronic, with no zero-point energy unless they say so. The slab is Al66Ti18, with its lowest 48 atoms held, in a cell of 1.40 nm² by 25 Å, with a dipole correction. Its k-mesh is 2×2 shifted for structures and 3×3 shifted for energies, which are extrapolated from a Gaussian smearing of 0.2 eV. Each energy had a search for lower electronic states. rev-vdW-DF2's also tested for a magnet, and the other methods have spin only where it found one. Wavenumbers are with the slab held still, so by the reduced mass the stretch of a bond to one of its atoms is too low, by up to about half where that atom is much the lighter. Reactants and products are each at their lowest found, and apart, from runs that aren't among those timed here. Atoms count as bonded within 1.22 times the sum of their covalent radii plus 0.1 Å, and hollows of different stacking aren't told apart.", "search": "The learned potential PET-MAD began 18 scans and 40 guesses with the bonds half made, and refined the lowest, which it also tried at 24 other places. Another learned potential climbed from 32 copies of the lowest tops. DFT tried 3 of the lowest paths, and a lower one may exist. Moves between sites and conformers are taken to be faster than the step. One calculator jumped between all these structures, which is the likely cause of any warning on its trajectory's energy.", "known_errors": ["Against 15 barriers of small molecules on Ru, Rh, Ir and NiAl, derived from measurements (three are those of functionals that match molecular beams, one of them RPBE), the mean absolute error was 0.41 eV (46% of the mean size) in rev-vdW-DF2, 0.50 (55%) in r²SCAN+rVV10, 0.35 (39%) in optB88-vdW and 0.16 (18%) in RPBE. On average rev-vdW-DF2 put the 7 from the gas 0.56 eV (77%) too low, the 5 splittings on the surface 0.29 eV (31%) too low and the 3 recombinations 0.28 eV (22%) too high. In rev-vdW-DF2, 29 differences between them of over 0.2 eV (0.87 on average) were 58% off, and 86% had the right sign. So rev-vdW-DF2 missed our pass mark (0.2 eV and 25%, with differences under 50% off and 85% right in sign). RPBE met it. Trends between faces are barely tested. No measured case had a halogen, a precursor or a large ligand, or was on Mo or a silicide.", "In all 26 whole reactions that were checked against tabulated enthalpies (of metal halides, carbonyls and RuO₄), all four methods put the way from the gaseous precursor to the film too far uphill, by a mean 1.6 to 1.9 eV a molecule (47% to 57% of the mean size). Their spread doesn't show this error, and how it's shared among the steps is unknown.", "A random 162 steps were searched again on PET-MAD alone, about three times as hard and from another seed. In rev-vdW-DF2 its top was over 0.1 eV lower (about 14% of a typical barrier) in 24, and that much higher in 11. Only 10 of the lower ones were converged saddles that lead to the products, and those were at most 0.5 eV lower.", "As a test of the program alone, VASP made r²SCAN+rVV10 single points on the same structures for 1099 steps of smaller fragments without spin. Its barriers differed from our DFT code's by a mean 0.004 eV (0.6% of their mean size), and by at most 0.03."], "outcome": "The top is a saddle that was converged on DFT's forces, with a negative curvature along its mode. DFT relaxations from its two sides gave the structures before and after it. Those could stop at 0.05 eV/Å, so either may be a shelf and no true minimum.", "top_above_the_reactants_eV": {"rev-vdW-DF2": 0.87, "r²SCAN+rVV10": 0.95, "optB88-vdW": 0.87, "RPBE": 0.87, "range": "0.08 eV, 9% of their mean size (0.08 eV without RPBE)"}, "reaction_energy_eV": {"rev-vdW-DF2": 0.42, "r²SCAN+rVV10": 0.47, "optB88-vdW": 0.4, "RPBE": 0.41, "range": "0.07 eV, 16% of their mean size (0.07 eV without RPBE)", "signs": "agree"}, "rates": {"about": "By transition-state theory, at kT/h over the highest in free energy of the top and the two sides, with no tunnelling, diffusion or count of equivalent paths. Where two fragments meet, a constant is per site, and is to be multiplied by both coverages. The adsorbate's atoms vibrate harmonically on a rigid slab, with imaginary modes and those under 50 cm⁻¹ raised to that, which understates the entropy of what is loosely bound.", "°C": [200, 300, 400], "forward": {"rev-vdW-DF2_zero_point_change_to_the_top_eV": -0.03, "rev-vdW-DF2_prefactor_over_the_top_at_300_°C_per_s": "3.9e+12", "log10_rate_constant_per_s": {"rev-vdW-DF2": [3.6, 5.2, 6.3], "r²SCAN+rVV10": [2.8, 4.5, 5.8], "optB88-vdW": [3.6, 5.2, 6.3], "RPBE": [3.7, 5.2, 6.4], "range": [0.9, 0.7, 0.6], "range_without_RPBE": [0.8, 0.7, 0.5]}}, "backward": {"rev-vdW-DF2_zero_point_change_to_the_top_eV": -0.06, "rev-vdW-DF2_prefactor_over_the_top_at_300_°C_per_s": "6.0e+12", "log10_rate_constant_per_s": {"rev-vdW-DF2": [8.6, 9.3, 9.8], "r²SCAN+rVV10": [8.3, 9.1, 9.7], "optB88-vdW": [8.3, 9.1, 9.7], "RPBE": [8.5, 9.3, 9.8], "range": [0.3, 0.2, 0.1], "range_without_RPBE": [0.3, 0.2, 0.1]}}}, "in_rev-vdW-DF2": {"apart": {"Ti(N(CH3)2)*": "Ti to 4 Al and 1 Ti; N to 1 Al", "Ti*": "Ti to 4 Al and 1 Ti", "N(CH3)2*": "N to 2 Al"}, "along_the_path": {"before": {"eV_against_the_top_on_the_structures_mesh": -0.86, "parting_Ti1–N6_Å": 2.1, "bonded": "Ti to 4 Al and 1 Ti; N to 1 Al"}, "top": {"eV_against_the_top_on_the_structures_mesh": 0.0, "parting_Ti1–N6_Å": 2.89, "bonded": "Ti to 4 Al and 1 Ti; N to 1 Al"}, "after": {"eV_against_the_top_on_the_structures_mesh": -0.32, "parting_Ti1–N6_Å": 3.52, "bonded": "Ti to 4 Al and 1 Ti; N to 2 Al"}}, "at_the_top": {"bonds_to_the_slab_Å": {"Ti1–Ti(s)": [2.45], "Ti1–Al(s)": [2.77, 2.78, 2.8, 2.82], "N6–Al(s)": [1.93]}, "own_bonds_Å": {"C2–N6": 1.47, "Ti1–C7": 2.54, "N6–C7": 1.44}, "bader_charge_e": -0.2, "bader_charges_e": {"Ti1": 0.63, "C2": 0.31, "N6": -1.35, "C7": 0.26}, "work_function_eV": {"clean": 4.3, "with_it": 3.75}, "d_band_centre_of_the_bonded_atoms_when_clean_eV": 1.23, "moment_of_the_cell_μB": 1.22, "largest_move_of_a_slab_atom_Å": 0.12, "wavenumbers_cm-1": "114i 71 103 157 159 181 206 216 263 270 329 466 895 1023 1061 1101 1129 1200 1349 1397 1415 1430 1439 1453 2591 2733 2867 2907 2920 2977", "structure_Å": "Ti1 0.00 0.00 1.08; C2 -1.92 -3.05 2.80; H3 -0.94 -3.07 3.31; H4 -2.05 -4.00 2.26; H5 -2.71 -2.97 3.56; N6 -2.01 -1.93 1.85; C7 -1.98 -0.66 2.53; H8 -2.78 -0.54 3.28; H9 -2.13 0.18 1.81; H10 -1.02 -0.49 3.12; Ti(s) 0.02 -0.03 -1.37; Al(s) 1.41 2.19 0.10; Al(s) -1.34 -2.24 0.07; Al(s) -1.31 2.20 0.03; Al(s) 1.42 -2.20 0.05"}}, "doubts": ["Some of these results are doubtful; see the notes after them."], "notes_on_the_results": {"doubts": ["Ti(N(CH3)2)* had the program's warning on its electronic state: unconfirmed state.", "The top had the program's warning on its electronic state: unconfirmed state."]}, "run_times": ["a search for a fragment's poses with the learned potential PET-MAD (94 atoms): 419 s on 16 vCPUs (AMD EPYC).", "a search for a step's saddles with the learned potential PET-MAD (94 atoms): 943 s on 16 vCPUs (Intel Xeon).", "rev-vdW-DF2 search for a saddle and its ends in our DFT code, with the learned potential PET-MAD choosing the steps, 2 runs (94 atoms): 523 to 711 s each on 16 vCPUs (AMD EPYC).", "rev-vdW-DF2 relaxation of a slab in our DFT code (84 atoms): 22 s on 16 vCPUs (AMD EPYC).", "rev-vdW-DF2 single point on a slab in our DFT code, with a search for lower electronic states, 3 runs (84 to 94 atoms): 16 to 228 s each on 16 vCPUs (AMD EPYC).", "r²SCAN+rVV10 single point on a slab in our DFT code, with a search for lower electronic states, 2 runs (84 to 94 atoms): 87 to 3,642 s each on 16 vCPUs (AMD EPYC, Intel Xeon).", "optB88-vdW single point on a slab in our DFT code, with a search for lower electronic states, 2 runs (84 to 94 atoms): 23 to 148 s each on 16 vCPUs (AMD EPYC).", "RPBE single point on a slab in our DFT code, with a search for lower electronic states, 2 runs (84 to 94 atoms): 21 to 216 s each on 16 vCPUs (AMD EPYC, Intel Xeon).", "searches for saddles and their ends with a learned potential, and not DFT (94 atoms): 38 s on one shared H100.", "rev-vdW-DF2 force constants of an adsorbate by finite differences in our DFT code, 2 runs (94 atoms): 549 to 1,326 s each on 16 vCPUs (AMD EPYC, Intel Xeon)."]}